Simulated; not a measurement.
{"material": "Fm-3m Ag(100) on Cmcm Nb₂B₃(010)", "family": "joints between two conductors", "design": {"substrate": "Nb2B3", "film": "Ag", "fit": 1}, "method": "One abrupt interface between two stoichiometric slabs in vacuum, at 0 K, with the film strained to the substrate. Indices are on the axes of each space group's standard setting. Each crystal was relaxed beforehand in r²SCAN+rVV10 in VASP. The learned potential PET-MAD ranked its faces and endings, and with D3 chose the arrangement, and but for magnetic metals and some other magnets set the film's thinning and inner displacements and each slab's far face, which DFT holds as they are. r²SCAN+rVV10 in our DFT code (PAW, 480 eV, dipole correction) relaxed up to 6 Å on each side of the interface, and the same atoms of each slab alone, for up to three pairs of endings. The values are those of the pair with the highest work of separation less the cost of its two cuts, which is the potential's less what the bare slabs gain in DFT.", "check_against_measurements": {"summary": "The works were compared with published values for 30 pairs. The 6 pairs of solid elements, whose values rest on estimated surface energies, were 0.27 J/m² off (root mean square), but the 24 of a metal on a carbide, nitride or boride, mostly measured as liquid drops and then raised by 28% (the median by which the solid metals' calculated surface energies exceed their liquids' measured surface tensions), were 1.3 J/m² too high on average, and their differences hardly beat predicting none (1.15 against 1.26 J/m²). The work functions of 41 faces, nearly all of elements, were 0.31 eV off, and 0.11 eV too low on average. Works between other compounds, and the distance, are unchecked. About a fifth of the library was added after this comparison: most of its magnets, ordered alloys and semimetals, every crystal of over 24 atoms, and those with Pr, Nd or a noble gas.", "properties": {"work of separation": {"bar": "missed, with an error in a change of 1.18 J/m², against a bar of 0.45 and 1.44 for predicting no change", "least_change_taken_as_resolved": "1.45 J/m²"}, "contact potential": {"bar": "missed, with an error in a change of 0.41 eV, against a bar of 0.30 and 0.82 for predicting no change", "least_change_taken_as_resolved": "0.45 eV"}}}, "warnings": ["Nothing tests how far the two crystals would react in time, or whether this interface could be grown. Other faces, endings or oxygen contents can give very different values."], "substrate": {"formula": "Nb2B3", "space_group": "Cmcm", "lattice_lengths_A": [3.302, 19.476, 3.123], "face": "(010)", "cells_in_the_ending": 1, "outer_planes_before_relaxing": "Nb, B at 0.7 Å, B at 1.7 Å, Nb at 2.6 Å", "on_the_relaxed_bare_face": "each element's outermost atom lies at a depth of 0.0 Å for Nb and 0.7 Å for B", "bare_work_function_eV": 4.15}, "film": {"formula": "Ag", "space_group": "Fm-3m", "lattice_lengths_A": [4.083, 4.083, 4.083], "face": "(100)", "cells_in_the_ending": 1, "outer_planes_before_relaxing": "Ag, Ag at 2.0 Å", "note": "The lattice lengths are the unstrained crystal's, and the bare levels the strained film's.", "bare_work_function_eV": 4.35}, "fit": "5 cells of Ag(100) on 4 of Nb₂B₃(010), with [031] along [001], in 41.2 Å² and 110 atoms; the film is strained by +2.3% and −3.2% in the plane and +0.9% along its normal", "values": {"work_of_separation_J_per_m2": 2.56, "shortest_distance_across_A": 2.74, "contact_potential_eV": 0.19}, "standard_errors": {}, "definitions": {"work_of_separation_J_per_m2": "The energy to part the interface into two relaxed slabs, with the film still strained.", "shortest_distance_across_A": "The shortest distance between an atom of the substrate and one of the film.", "contact_potential_eV": "The film's work function less the substrate's, on the bare faces that join."}, "search": ["the learned potential PET-MAD, with D3's dispersion, relaxed 32 placings, and has a work of separation of 2.81 J/m² for this one", "Nb₂B₃ ends, before relaxing and in one cell of its face, in Nb, B at 0.7 Å, B at 1.7 Å, Nb at 2.6 Å"], "other_endings": [], "bonding": "shortest distance across 2.74 Å (Ag–Nb, the film's atom first); contacts within 1.17 times their covalent radii and 0.7 Å of both atoms' shortest: Ag–Nb 29.1 per nm² at 2.74–3.32 Å", "structure": {"cell_A": [[6.247, 0.0, 0.0], [0.0, 6.603, 0.0], [0.0, 0.0, 43.2]], "symbols": "Nb B B Nb B B Nb B B Nb Nb B B Nb B B Nb B B Nb Nb B B Nb B B Nb B B Nb Nb B B Nb B B Nb B B Nb Nb B B Nb B B Nb B B Nb Nb B B Nb B B Nb B B Nb Nb B B Nb B B Nb B B Nb Nb B B Nb B B Nb B B Nb Ag Ag Ag Ag Ag Ag Ag Ag Ag Ag Ag Ag Ag Ag Ag Ag Ag Ag Ag Ag Ag Ag Ag Ag Ag Ag Ag Ag Ag Ag", "substrate_atoms": 80, "positions_from_the_learned_potential_A": [[0.78, 1.65, 6.51], [2.34, 3.3, 7.21], [0.78, 3.3, 8.15], [2.34, 1.65, 9.07], [0.78, 3.3, 9.95], [2.34, 3.3, 10.85], [0.78, 1.65, 11.72], [2.34, 3.3, 12.63], [0.78, 3.3, 13.59], [2.34, 1.65, 14.32], [0.78, 3.3, 16.17], [2.34, 1.65, 16.9], [0.78, 1.65, 17.86], [2.34, 3.3, 18.77], [0.78, 1.65, 19.65], [2.34, 1.65, 20.55], [0.79, 0.0, 21.43], [2.35, 1.64, 22.36], [0.78, 1.65, 23.25], [2.37, 6.58, 24.03], [0.78, 4.95, 6.51], [2.34, 6.6, 7.21], [0.78, 6.6, 8.15], [2.34, 4.95, 9.07], [0.78, 6.6, 9.95], [2.34, 6.6, 10.85], [0.78, 4.95, 11.72], [2.34, 6.6, 12.63], [0.78, 6.6, 13.59], [2.34, 4.95, 14.32], [0.78, 6.6, 16.17], [2.34, 4.95, 16.9], [0.78, 4.95, 17.86], [2.34, 6.6, 18.77], [0.78, 4.95, 19.65], [2.34, 4.95, 20.55], [0.78, 3.3, 21.43], [2.34, 4.94, 22.35], [0.78, 4.95, 23.25], [2.31, 3.28, 24.04], [3.91, 1.65, 6.51], [5.47, 3.3, 7.21], [3.9, 3.3, 8.15], [5.47, 1.65, 9.07], [3.9, 3.3, 9.95], [5.46, 3.3, 10.85], [3.9, 1.65, 11.72], [5.47, 3.3, 12.63], [3.9, 3.3, 13.59], [5.47, 1.65, 14.32], [3.9, 3.3, 16.17], [5.47, 1.65, 16.9], [3.9, 1.65, 17.86], [5.47, 3.3, 18.77], [3.9, 1.65, 19.65], [5.47, 1.65, 20.55], [3.9, 0.01, 21.44], [5.46, 1.66, 22.36], [3.91, 1.65, 23.29], [5.5, 0.02, 24.03], [3.91, 4.95, 6.51], [5.47, 6.6, 7.21], [3.9, 6.6, 8.15], [5.47, 4.95, 9.07], [3.9, 6.6, 9.95], [5.46, 6.6, 10.85], [3.9, 4.95, 11.72], [5.47, 6.6, 12.63], [3.9, 6.6, 13.59], [5.47, 4.95, 14.32], [3.9, 6.6, 16.17], [5.47, 4.95, 16.9], [3.9, 4.95, 17.86], [5.47, 6.6, 18.77], [3.9, 4.95, 19.65], [5.47, 4.95, 20.55], [3.9, 3.3, 21.44], [5.47, 4.96, 22.35], [3.91, 4.95, 23.25], [5.44, 3.33, 24.04], [0.85, 4.98, 36.69], [1.47, 0.36, 34.66], [0.86, 4.99, 32.6], [1.47, 0.37, 30.53], [0.86, 4.98, 28.53], [1.36, 0.39, 26.51], [2.1, 2.34, 36.69], [2.72, 4.32, 34.66], [2.11, 2.35, 32.6], [2.74, 4.33, 30.54], [2.16, 2.32, 28.48], [2.74, 4.43, 26.49], [4.6, 3.66, 36.69], [5.22, 5.64, 34.66], [4.6, 3.67, 32.6], [5.22, 5.64, 30.54], [4.61, 3.62, 28.49], [5.22, 5.53, 26.51], [5.85, 1.02, 36.69], [0.23, 3.0, 34.66], [5.85, 1.02, 32.6], [0.24, 3.0, 30.53], [5.79, 1.04, 28.49], [0.32, 2.97, 26.5], [3.35, 6.3, 36.69], [3.97, 1.68, 34.66], [3.36, 6.31, 32.6], [3.97, 1.68, 30.57], [3.34, 6.34, 28.48], [3.95, 1.66, 26.12]], "relaxed_positions_A": [[0.78, 1.65, 6.51], [2.34, 3.3, 7.21], [0.78, 3.3, 8.15], [2.34, 1.65, 9.07], [0.78, 3.3, 9.95], [2.34, 3.3, 10.85], [0.78, 1.65, 11.72], [2.34, 3.3, 12.63], [0.78, 3.3, 13.59], [2.34, 1.65, 14.32], [0.78, 3.3, 16.17], [2.34, 1.65, 16.9], [0.78, 1.65, 17.86], [2.34, 3.3, 18.77], [0.78, 1.65, 19.67], [2.34, 1.65, 20.56], [0.79, 0.0, 21.46], [2.34, 1.64, 22.41], [0.78, 1.65, 23.28], [2.37, 6.57, 24.06], [0.78, 4.95, 6.51], [2.34, 6.6, 7.21], [0.78, 6.6, 8.15], [2.34, 4.95, 9.07], [0.78, 6.6, 9.95], [2.34, 6.6, 10.85], [0.78, 4.95, 11.72], [2.34, 6.6, 12.63], [0.78, 6.6, 13.59], [2.34, 4.95, 14.32], [0.78, 6.6, 16.17], [2.34, 4.95, 16.9], [0.78, 4.95, 17.86], [2.34, 6.6, 18.77], [0.78, 4.95, 19.67], [2.34, 4.95, 20.56], [0.78, 3.3, 21.46], [2.34, 4.94, 22.4], [0.78, 4.95, 23.29], [2.31, 3.27, 24.07], [3.91, 1.65, 6.51], [5.47, 3.3, 7.21], [3.9, 3.3, 8.15], [5.47, 1.65, 9.07], [3.9, 3.3, 9.95], [5.46, 3.3, 10.85], [3.9, 1.65, 11.72], [5.47, 3.3, 12.63], [3.9, 3.3, 13.59], [5.47, 1.65, 14.32], [3.9, 3.3, 16.17], [5.47, 1.65, 16.9], [3.9, 1.65, 17.86], [5.47, 3.3, 18.77], [3.9, 1.65, 19.67], [5.47, 1.65, 20.56], [3.91, 0.0, 21.46], [5.46, 1.66, 22.41], [3.9, 1.65, 23.29], [5.5, 0.03, 24.06], [3.91, 4.95, 6.51], [5.47, 6.6, 7.21], [3.9, 6.6, 8.15], [5.47, 4.95, 9.07], [3.9, 6.6, 9.95], [5.46, 6.6, 10.85], [3.9, 4.95, 11.72], [5.47, 6.6, 12.63], [3.9, 6.6, 13.59], [5.47, 4.95, 14.32], [3.9, 6.6, 16.17], [5.47, 4.95, 16.9], [3.9, 4.95, 17.86], [5.47, 6.6, 18.77], [3.9, 4.95, 19.67], [5.47, 4.95, 20.56], [3.9, 3.3, 21.46], [5.47, 4.97, 22.4], [3.91, 4.95, 23.28], [5.44, 3.34, 24.07], [0.84, 4.98, 36.72], [1.47, 0.36, 34.7], [0.85, 4.98, 32.63], [1.46, 0.37, 30.58], [0.86, 4.98, 28.59], [1.35, 0.4, 26.57], [2.09, 2.34, 36.72], [2.72, 4.32, 34.7], [2.1, 2.34, 32.63], [2.74, 4.33, 30.58], [2.16, 2.33, 28.54], [2.74, 4.45, 26.53], [4.59, 3.66, 36.72], [5.22, 5.64, 34.7], [4.6, 3.66, 32.63], [5.22, 5.63, 30.58], [4.6, 3.61, 28.54], [5.23, 5.51, 26.57], [5.84, 1.02, 36.72], [0.22, 3.0, 34.7], [5.85, 1.02, 32.63], [0.24, 2.99, 30.58], [5.78, 1.03, 28.55], [0.34, 2.97, 26.55], [3.34, 6.3, 36.72], [3.97, 1.68, 34.7], [3.35, 6.3, 32.63], [3.97, 1.68, 30.62], [3.34, 6.35, 28.54], [3.95, 1.66, 26.19]], "largest_force_eV_per_A": 0.014}, "run_times": ["structure search with the learned potential PET-MAD and D3 (110 atoms): 131 s on 16 vCPUs (AMD EPYC).", "r²SCAN+rVV10 relaxation of a slab in our DFT code, 2 runs (30 to 110 atoms): 26 to 413 s each on 16 vCPUs (AMD EPYC).", "r²SCAN+rVV10 single point of a slab in our DFT code, 2 runs (30 to 110 atoms): 22 to 336 s each on 16 vCPUs (AMD EPYC).", "r²SCAN+rVV10 relaxation of a slab in our DFT code (80 atoms): 378 s on 16 vCPUs (AMD EPYC).", "r²SCAN+rVV10 single point of a slab in our DFT code (80 atoms): 191 s on 16 vCPUs (AMD EPYC)."]}